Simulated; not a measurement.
{"formula": "Na3Ca2UO6", "space_group": "C2/m", "property": "band gap", "method": {"name": "HSE06, without phonons or spin–orbit coupling", "program": "dft", "known_error": "We have no test on such magnets, and in our tests on four magnetic dioxides of actinides HSE06 missed the measured gap by 0.3 eV on average."}, "notes": ["The least direct gap is taken within one spin.", "Spin–orbit coupling, which is left out, splits a partly filled f shell, and may change this gap markedly.", "Coordinates of k are in the reciprocal axes of the conventional cell.", "The remaining notes are on the crystal's structure and ground state.", "The ground state's moments on uranium are the spins alone, without the orbital moments that spin–orbit coupling brings. The real moments on uranium, and their order, may be quite different, or they may vanish.", "r²SCAN+U can choose the wrong magnetic order, or give one to a crystal that really has none."], "caution": "The crystal's structure or ground state is in some doubt; see the notes after the results.", "values": {"band_gap_eV": 4.04, "gap_type": "indirect, but nearly direct", "valence_top_at": "zone-boundary point k = (0, 1, 0)", "conduction_bottom_at": "zone-boundary point k = (0, 0, 0.5)", "least_direct_gap_eV": 4.05, "least_direct_gap_at": "Γ", "band_gap_with_spin_orbit_eV": null, "sizes_of_the_largest_moments_within_atomic_spheres_μB": {"U": 0.88}}, "structure": {"cell": {"a": 5.91, "b": 10.232, "c": 5.827, "beta": 109.95}, "sites": [["Na", "2a", 0, 0, 0], ["Na", "4g", 0, 0.3308, 0], ["Ca", "4h", 0, 0.1667, 0.5], ["U", "2d", 0, 0.5, 0.5], ["O", "4i", 0.2638, 0, 0.7122], ["O", "8j", 0.2271, 0.3454, 0.7179]], "relaxed_in": "r²SCAN+U (U = 1 eV on uranium)", "starting_structure": "a calculated one from the Alexandria database"}, "ground_state": {"method": "r²SCAN+U", "program": "dft", "energy_above_hull_meV_per_atom": 0, "band_gap_eV": 2.86, "band_gap_with_spin_orbit_eV": 2.55, "magnetic_order": "ferromagnetic", "kind_of_order_is_decided_in_this_method": false}, "notes_on_the_results": {"notes": ["Both edges belong to the majority spin.", "HSE06 with spin–orbit coupling isn't set up here for magnets. The change that the coupling makes in r²SCAN+U would leave a gap of 3.73 eV, but what it does to this partly filled shell there needn't hold in HSE06.", "The remaining notes are on the crystal's structure and ground state.", "The magnetic order is undecided, since the lowest states are too close to rank with confidence."]}, "run_times": {"this_property": ["HSE06 single point with band energies, 2 runs (12 atoms, 36 k-points, bands at 5 k-points, spin-polarised): 54 to 76 s each on 16 vCPUs.", "PBEsol+U single point, 2 runs (12 atoms, 20 k-points, spin-polarised): 10 to 11 s each on 4 vCPUs (AMD EPYC).", "PBEsol+U search for the lowest filling of the orbitals (12 atoms, 20 k-points, spin-polarised, light settings): 56 s on 4 vCPUs (AMD EPYC).", "Together these used 40 vCPU-minutes."]}}